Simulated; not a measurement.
{"formula": "La2PdO4", "space_group": "P4/ncc", "property": "Bader charges", "method": {"name": "r²SCAN, with Bader's analysis of the density", "program": "our DFT code", "known_error": "In our tests on over 100 crystals, our DFT code's and VASP's mean charges of an element differed by 0.01 e in the median, and by about 0.3 e at most, in perchlorates, where our DFT code's match a calculation with all the electrons."}, "notes": ["A Bader charge is not an oxidation state: in a salt it's usually smaller, and in an alloy it also counts how the atoms share the space.", "Our own script averages the atoms' charges, and gives any maximum of the density on a bond between two like atoms of a non-metal or metalloid to those atoms.", "The remaining notes are on the crystal's structure and ground state.", "In our tests on compounds of Rh, Ir, Pd, Pt or Au with oxygen or a halogen, the gap in r²SCAN was typically 30 to 50% narrower than HSE06's, which may itself be too wide."], "caution": "The crystal's structure or ground state is in some doubt; see the notes after the results.", "values": {"mean_charges_e": {"La": 2.13, "Pd": 0.72, "O": -1.25}, "mean_basin_volumes_Å3": {"La": 19.4, "Pd": 16.7, "O": 14.3}}, "structure": {"origin_choice": 2, "cell": {"a": 8.177, "c": 6.742}, "sites": [["La", "8f", 0.0708, 0.9292, 0.25], ["Pd", "4c", 0.25, 0.25, 0.062], ["O", "16g", 0.0091, 0.1796, 0.0735]], "relaxed_in": "r²SCAN", "starting_structure": "a calculated one from the Open Quantum Materials Database"}, "ground_state": {"method": "r²SCAN", "program": "our DFT code", "energy_above_hull_meV_per_atom": 38, "magnetic_order": "none"}, "notes_on_the_results": {"notes": ["The remaining notes are on the crystal's structure and ground state.", "Another structure of this formula, one from Alexandria in space group Cmce, lies 13 meV per atom below the crystal."]}, "run_times": {"this_property": ["Our DFT code, r²SCAN single point with Bader charges (28 atoms, 96 k-points): 1.8 min on 4 vCPUs (Intel Xeon)."]}}